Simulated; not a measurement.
{"film": "Ir", "face": "Ir(111)", "precursor": "Ir(acac)3", "co_reactants": ["CH3CH2I", "H2"], "abbreviations": {"Hacac": "acetylacetone (enol), C5H8O2", "acac": "acetylacetonate, C5H7O2"}, "about": "A calculated cycle of thermal atomic layer deposition (ALD), in growth on one face of the film itself, so it says nothing of nucleation on another material. Its values are calculated, and use a measurement only where they say so. The precursor and the process may never have been tried, and volatility wasn't calculated. * marks an adsorbed species, (g) a gas and (s) a solid. Formulas show which atoms are joined, and no multiple bonds.", "caveat": "In rev-vdW-DF2's tests of this slab with Cl, CO and an adatom, a finer k-mesh than the energies' moved an energy of adsorption by up to 0.02 eV (1.0%), a wider cell (where the site was the same) by 0.05 eV (2.3%), and more held layers by 0.06 eV (2.9%), where the percentages are of those energies' mean size.", "series": ["Thermal ALD on Ir(111) with CH3CH2I and then H2, in which the metal's precursor changes", "Thermal ALD on Ir(111) from Ir(acac)3, in which the co-reactant changes", "Thermal ALD from Ir(acac)3 and CH3CH2I and then H2, in which the film or its face changes"], "conditions": "Ir(acac)3 at 10 Pa for 2 s, then CH3CH2I at 100 Pa for 10 s, then H2 at 100 Pa for 10 s, each followed by 5 s in vacuum.", "method": {"slab": "The slab was cut from the crystal at rev-vdW-DF2's lattice (a = 3.859 Å), and is 11.1 Å thick, with its lowest 67% of atoms held.", "dft": "Plane-wave PAW DFT in our DFT code. Each adsorbed fragment and each step was calculated alone on a slab about 11 to 14 Å wide. Learned potentials proposed poses and paths, and rev-vdW-DF2 gave the structures and the adsorbates' harmonic vibrations. r²SCAN+rVV10, optB88-vdW and RPBE are single points on those. optB88-vdW is close kin to rev-vdW-DF2, so their agreement shows little. RPBE has no dispersion, and can leave a molecule unbound on those structures, which acts as a false barrier to its landing, so its kinetics means little for bulky precursors.", "network": "The steps were listed by rule: the loss of each ligand, the scissions of small fragments, chosen transfers of H and of ligands, and the ways to volatile products. A step outside that list may be faster. A metal complex or silane that any of our cycles doses is taken only in the pose in which it lands, even where a step makes it on the face. Some have a form that is lower by 0.2 to about 2 eV, so such a step can be far too slow. A larger ligand breaks down only by the one or two routes that a rough search with the learned potential PET-MAD found easiest, and takes H in one order. That choice matters: for one Ru precursor, adding other cycles' carbon fragments cut the growth 7 to 600 times, and the precursor's own deposition thousands of times.", "rates": "Harmonic transition-state theory, on the adsorbates' own modes less a saddle's lowest, with those under 50 cm⁻¹ raised to that, and ideal gases with their full entropy. There's no tunnelling, and equivalent paths count once. Diffusion and a molecule's landing in its adsorbed state are assumed to have no barrier. An atom joins or leaves a solid, with no barrier, as a bare adatom. On a flat face a lone one usually lies well above the solid, so the last ligand may leave more easily at a real step or island. A metal atom can also do so with one of the face's O, as at a kink, and in a further run with one halogen. Either can give etching, which may or may not be real. Where DFT's layers of a compound film's own elements, or of Al or Zn, gather into islands, atoms also pass straight between those and the solids, which can speed etching as well as growth, though a step's values are a lone adatom's. Other atoms first have to leave theirs.", "simulation": "Our own mean-field rate equations, with 15 sites a nm² and nothing fitted to measurements, ran from the clean face for up to 100 cycles. Residues can go on building up for thousands, so even a growth that isn't marked as still changing may later fall, or stop. By-products never return, one with a metal, Si or B but no C or H leaves no faster than its vapour pressure in that functional allows (where it isn't also a reactant, and the calculated solids and 100 Pa of O2 can make it up; RPBE's is often many powers of ten above the others', and can give false etching), and the face keeps its structure. In a cycle, residues stay on top and block the face, and a solid that their chemical potentials favour is only noted. The precursor was also run by itself, on the steps that all its cycles on this face share, and once more with its metal's carbides, nitrides, oxides and phosphides free to grow and one atomic layer of the film within reach. Any carbon of its own can also become graphite, with no barrier, in a third such run, and in no other. In those three its own O, and its N except on a nitride, are crowded as its other fragments are. No other solid has a surface of its own, so the model can miss the growth of an oxide that ends a real window. The cycles ended sooner only where they repeated exactly, or were very slow to integrate. Any others are marked as still changing if their deposit varied by over 5% plus 0.005 atoms a nm² in the last 30, unless they swing. A swing's mean can depend on the time steps. Bare foreign adatoms that are under 1e-20 a site name no solid, unless the face also holds islands of them, or bare carbon chains.", "crowding": "A fragment's binding weakens as in DFT's layers of it, or of one with the same two or more atoms other than H, and steeply beyond the densest, which a small cell can make too sharp for a large ligand. Any other, and NH3, is raised by the layer's spreading pressure times its van der Waals footprint, and if it's volatile by at most its binding. Any attraction in DFT's layers is left out, unless single atoms gather into islands. A gas with a calculated vapour pressure counts as volatile above 1e-4 Pa, a sharp switch that can itself start or stop the growth. Only this cycle's own layers lend their curves, so another cycle on this face may crowd the same fragment differently. A molecule that may lie on top of the layer takes almost no room, so one that evaporates slowly can pile up past a layer. A metal complex's saddle is raised as its reactants are, and any other by the mean of its two sides. There are no hydrogen bonds between unlike species, so NH3 and H2O are hindered too much. In 5678 of our rev-vdW-DF2 calculations of a fragment or a saddle in a layer of another, made after this rule was chosen, the mean rise was 0.52 eV, and 0.80 eV by this rule, whose mean error was 0.50 eV (77% of the rises' mean size). 40% of those layers were of O, CO, Cl or F, and 75% on pure metals. A full layer can jam, since a step's products need their whole size in it, which can give a false lack of growth. Growth can be very sensitive to those sizes: making one residue 7% smaller cut one cycle's a hundredfold, and giving fragments that differ only in H their own sizes, in place of one, moved some onsets by over 200 K, in several functionals alike. The model also assumes that H crowds only H, that bare metal atoms crowd only each other, that a co-reactant's own O, N, halogen, Si, B, Al or Zn species crowd only each other (but for O beside a halide or oxide precursor), and that all the rest crowd each other. In DFT's layers those groups do crowd each other. The assumption stands in for a real layer's defects and for reactions on top of it, so the groups' amounts can add up to more than a real face holds. One further run has a single group. Where a layer was calculated in two cells, and its lone fragment binds more strongly in the wider one than in the narrower, that gain is left out, as is any smaller repulsion."}, "checks_against_measurements": ["This model missed our pass mark against published processes (70% of each outcome right, and temperatures within 50 K, better than guessing their median and 75% in order). So did an earlier version, whose cases guided its changes. It ran at its own doses, on flat faces, and is fitted to no case, but wasn't built blind to any. Growth counted, self-limited or not, at any temperature that the paper tried, unless one foreign solid stayed favoured. The figures are rev-vdW-DF2's. Its new cases are too few for a pass. Of 6 processes that grew the metal, it grew it in 3, but all of those are just old cases with one more dose. In 6 that grew an oxide or a nitride, it grew no metal, but nothing else either. For 7 precursors, its temperatures of decomposition were a mean 219 K from the published ones (42% of the absolute temperature; +162 K with its sign), or 120 K (23%; +40 K) if their carbon can become graphite, against 85 K for guessing their median. Many of the published ones are only upper bounds, and one is disputed. On the old cases, which are no test of the changes, it grew the metal in 19 of the 24 that did (RPBE in 4, and rev-vdW-DF2 in 2 if every adsorbate crowds every other), and wrongly in 3 of the 11 that didn't. It was off by 78 K (16%; +58 K) in 18 lowest reported temperatures of growth, against 47 K for guessing, and by 267 K (50%; +255 K) in 8 of decomposition, or 126 K (24%; +37 K) with graphite, against 86 K. Temperatures outside 50 to 650 °C count as those ends, and without graphite 9 of the 15 precursors didn't decompose below 650 °C. Most of the processes that grew the metal burn the ligands of Ru, Rh or Ir, and none confirms the model's growth from a chloride, or of a silicide or an aluminide.", "Against the tabulated enthalpies of 26 whole reactions of 12 precursors (halides, carbonyls and RuO₄), for each molecule of precursor, the mean absolute error was 1.57 eV (47% of the mean size) in rev-vdW-DF2, 1.59 (47%) in r²SCAN+rVV10, 1.94 (57%) in optB88-vdW and 1.76 (52%) in RPBE. Every one was too far uphill in every method, so the methods' spread doesn't show this error. VASP repeated three of them in all but RPBE, and was a further 0.05 to 0.36 eV uphill (2% to 13% of the error). In rev-vdW-DF2, 93 differences between them of over 0.3 eV (5.1 on average) were 15% off, and 95% had the right sign. So rev-vdW-DF2 missed our pass mark (0.5 eV and 15%). For 3 that burn two precursors' ligands, the mean absolute error was 5.53 eV (8.9% of the mean size) in rev-vdW-DF2, 4.46 (7.1%) in r²SCAN+rVV10, 5.67 (9.1%) in optB88-vdW and 4.88 (7.8%) in RPBE. So rev-vdW-DF2 missed our pass mark (the same).", "Against 15 barriers of small molecules on Ru, Rh, Ir and NiAl, derived from measurements (three are those of functionals that match molecular beams, one of them RPBE), the mean absolute error was 0.41 eV (46% of the mean size) in rev-vdW-DF2, 0.50 (55%) in r²SCAN+rVV10, 0.35 (39%) in optB88-vdW and 0.16 (18%) in RPBE. On average rev-vdW-DF2 put the 7 from the gas 0.56 eV (77%) too low, the 5 splittings on the surface 0.29 eV (31%) too low and the 3 recombinations 0.28 eV (22%) too high. In rev-vdW-DF2, 29 differences between them of over 0.2 eV (0.87 on average) were 58% off, and 86% had the right sign. So rev-vdW-DF2 missed our pass mark (0.2 eV and 25%, with differences under 50% off and 85% right in sign). RPBE met it. Trends between faces are barely tested. No measured case had a halogen, a precursor or a large ligand, or was on Mo or a silicide.", "Against 9 binding energies of H, O and small molecules on Ru, Rh and Ir, derived from measurements, the mean absolute error was 0.33 eV (29% of the mean size) in rev-vdW-DF2, 0.49 (43%) in r²SCAN+rVV10, 0.33 (29%) in optB88-vdW and 0.29 (25%) in RPBE. In rev-vdW-DF2, all of them were too strong. RPBE's error is mostly that of NH₃ and two alkanes, which it binds too weakly or not at all. In rev-vdW-DF2, 7 differences between them of over 0.2 eV (0.61 on average) were 25% off, and 100% had the right sign. So rev-vdW-DF2 missed our pass mark (0.2 eV and 25%, with differences under 50% off and 85% right in sign). Trends between faces are barely tested. No measured case had a halogen, a precursor or a large ligand, or was on Mo or a compound."], "this_network": {"fragments": 61, "steps": {"with a saddle": 85, "with an estimated top": 3, "dropped, since a fragment of theirs falls apart by itself": 4}, "layers": 12}, "how_steps_are_given": "Each functional's list is the reaction energy and the barrier (electronic, in eV), and log10 of the rate constant per second at 200, 300 and 400 °C. All are for the bare face, and count from reactants that lie apart, so crowding changes them. A rate is the constant times each reactant's coverage, and a landing's is for one site at its dose's pressure. The bonds and the prefactor are rev-vdW-DF2's, and the prefactor goes with the electronic barrier at 300 °C. The lists of fastest steps rank only scissions, chosen transfers and desorption, and not additions or most other reverse steps, which may be faster.", "cycle": {"simulation": "rev-vdW-DF2's at 300 °C", "outcome": "self-limited growth, with solid C favoured", "its last cycle's balance for each Ir atom, to two figures, without traces but with side reactions, which an endless supply of gas can make huge": "Ir(acac)3(g) + 1000 CH3CH2I(g) → Ir(s) + 990 C2H4(g) + 5.6 C2H2(g) + 6 CO(g) + 460 H2(g) + 460 I2(g) + 11 CH4(g) + 75 HI(g) + 0.11 I(g)", "doubt": "For its gases to leave at 300 °C, the model's crowding has to weaken their binding: I2's by at least 2.0 eV. On a real face they may stay, or react in another way.", "route": "One closed route along that cycle's net flows, for one unit of Ir. Others run beside it, so its net reaction needn't be the balance. On balance this route takes up no CH3CH2I.", "net": {"reaction": "Ir(acac)3(g) + 15/2 H2(g) → Ir(s) + 6 CO(g) + 9 CH4(g)", "electronic energy, and free energy at 200, 300 and 400 °C with each gas at 1 bar, in eV": {"rev-vdW-DF2": [-0.77, -5.93, -7.07, -8.17], "r²SCAN+rVV10": [-0.9, -6.06, -7.2, -8.3], "optB88-vdW": [-0.89, -6.05, -7.19, -8.29], "RPBE": [-3.91, -9.07, -10.21, -11.31]}, "agreement": "The functionals agree on the sign at 300 °C, where they differ by up to 3.14 eV, or 40% of its mean size.", "by_other_methods": {"about": "Enthalpy at 298 K, partly from measurement. The gases and the solid's free atoms are in each method, in Gaussians, with rev-vdW-DF2's vibrations. The atoms condense by their elements' measured enthalpies of sublimation (CRC Handbook, 2000), and a compound forms from its elements in rev-vdW-DF2. It has no spin–orbit coupling, whose lowering of a heavy atom would put deposition further downhill. No rate or simulation uses it. Against the tabulated enthalpies of 12 reductions of gaseous halides and oxides by H₂, the mean absolute error was 0.46 eV (20% of the mean size) in ωB97M-V, 0.55 (23%) in ωB97M(2) and 0.35 (15%) in CCSD(T). So ωB97M-V missed our pass mark (0.5 eV and 15%). On the 26 reactions by which the slabs' methods were checked, the mean absolute error was 0.72 eV (21% of the mean size) in ωB97M-V, 0.85 (25%) in ωB97M(2) and 0.32 (9.4%) in CCSD(T). On the 3 that burn ligands, the mean absolute error was 1.68 eV (2.7% of the mean size) in ωB97M-V, 1.68 (2.7%) in ωB97M(2) and 0.32 (2.1%) in CCSD(T) (on the 1 that gave a value). No scored case had Rh or Ir.", "enthalpy_at_25_°C_eV": {"ωB97M-V": -2.85, "ωB97M(2)": -2.47}}}, "doses": [{"dose": "Ir(acac)3", "sum": "Ir(acac)3(g) → Ir(s) + 6 CO(g) + 6 H2(g) + 9 CH*", "steps": [{"step": "Ir(acac)3(g) → Ir(acac)3*", "rev-vdW-DF2": [-2.22, 0.0, 3.6, 3.5, 3.5], "r²SCAN+rVV10": [-3.06, 0.0, 3.6, 3.5, 3.5], "optB88-vdW": [-2.22, 0.0, 3.6, 3.5, 3.5], "RPBE": [1.53, 1.53, -22.2, -19.4, -17.3]}, {"step": "Ir(acac)3* → Ir(CH3C(O)CC(CH3)O)(acac)2* + H*", "rev-vdW-DF2": [-0.91, 0.5, 9.5, 10.2, 10.7], "r²SCAN+rVV10": [-1.14, 0.5, 9.6, 10.3, 10.8], "optB88-vdW": [-0.9, 0.57, 8.8, 9.6, 10.2], "RPBE": [0.07, 0.55, 9.0, 9.8, 10.4], "bonds_at_the_saddle": "C–H 1.54 Å", "log10_prefactor": 14.6}, {"step": "Ir(CH3C(O)CC(CH3)O)(acac)2* → Ir(acac)2* + CH3C(O)CC(CH3)O*", "rev-vdW-DF2": [-0.49, 0.66, 6.4, 7.6, 8.5], "r²SCAN+rVV10": [-0.49, 0.75, 5.4, 6.8, 7.8], "optB88-vdW": [-0.45, 0.67, 6.3, 7.6, 8.4], "RPBE": [-1.0, 0.49, 8.2, 9.1, 9.8], "bonds_at_the_saddle": "Ir–O 3.27 Å", "log10_prefactor": 13.4}, {"step": "Ir(acac)2* → Ir(CH3C(O)CC(CH3)O)(acac)* + H*", "rev-vdW-DF2": [-0.8, 0.57, 8.1, 8.8, 9.3], "r²SCAN+rVV10": [-0.83, 0.56, 8.3, 8.9, 9.4], "optB88-vdW": [-0.54, 0.87, 5.0, 6.2, 7.1], "RPBE": [-0.56, 1.08, 2.8, 4.4, 5.5], "bonds_at_the_saddle": "C–H 1.50 Å", "log10_prefactor": 13.9}, {"step": "Ir(CH3C(O)CC(CH3)O)(acac)* → Ir(acac)* + CH3C(O)CC(CH3)O*", "rev-vdW-DF2": [0.24, 0.96, 4.0, 5.8, 7.1], "r²SCAN+rVV10": [0.2, 0.96, 4.0, 5.8, 7.1], "optB88-vdW": [0.21, 0.89, 4.7, 6.5, 7.6], "RPBE": [-0.28, 0.7, 6.8, 8.2, 9.1], "bonds_at_the_saddle": "Ir–O 2.69 Å", "log10_prefactor": 14.3}, {"step": "Ir(acac)* → Ir(CH3C(O)CC(CH3)O)* + H*", "rev-vdW-DF2": [-0.18, 0.9, 5.1, 6.5, 7.6], "r²SCAN+rVV10": [-0.25, 0.91, 4.9, 6.4, 7.5], "optB88-vdW": [-0.1, 0.95, 4.4, 6.0, 7.2], "RPBE": [0.08, 1.09, 3.0, 4.9, 6.1], "bonds_at_the_saddle": "C–H 1.50 Å", "log10_prefactor": 14.4}, {"step": "Ir(CH3C(O)CC(CH3)O)* → Ir* + CH3C(O)CC(CH3)O*", "rev-vdW-DF2": [0.32, 0.93, 3.7, 5.5, 6.7], "r²SCAN+rVV10": [0.33, 0.97, 3.3, 5.1, 6.4], "optB88-vdW": [0.27, 0.83, 4.8, 6.3, 7.4], "RPBE": [0.18, 0.78, 5.3, 6.7, 7.8], "bonds_at_the_saddle": "Ir–O 2.68 Å", "log10_prefactor": 13.6}, {"step": "CH3C(O)CC(CH3)O* → CH3C(C)O* + CH3CO*", "times": "3", "rev-vdW-DF2": [-0.19, 0.73, 5.0, 6.3, 7.1], "r²SCAN+rVV10": [-0.17, 0.74, 4.9, 6.2, 7.1], "optB88-vdW": [-0.17, 0.83, 4.0, 5.4, 6.4], "RPBE": [-0.48, 0.88, 3.5, 5.0, 6.0], "bonds_at_the_saddle": "C–C 1.90 Å", "log10_prefactor": 12.7}, {"step": "CH3C(C)O* → CH3CO* + C*", "times": "3", "rev-vdW-DF2": [-0.16, 0.63, 5.1, 6.3, 7.0], "r²SCAN+rVV10": [-0.36, 0.52, 6.3, 7.2, 7.8], "optB88-vdW": [-0.11, 0.71, 4.3, 5.6, 6.5], "RPBE": [0.12, 0.95, 1.7, 3.4, 4.6], "bonds_at_the_saddle": "C–C 1.96 Å", "log10_prefactor": 11.8}, {"step": "CH3CO* → CH2CO* + H*", "times": "6", "rev-vdW-DF2": [0.23, 0.95, 3.2, 4.7, 5.8], "r²SCAN+rVV10": [0.11, 0.88, 3.9, 5.4, 6.4], "optB88-vdW": [0.33, 1.08, 1.8, 3.5, 4.8], "RPBE": [0.49, 1.19, 0.6, 2.6, 4.0], "bonds_at_the_saddle": "C–H 1.48 Å", "log10_prefactor": 13.1}, {"step": "CH2CO* → CHCO* + H*", "times": "6", "rev-vdW-DF2": [-0.23, 0.38, 10.8, 11.3, 11.7], "r²SCAN+rVV10": [-0.17, 0.45, 10.1, 10.7, 11.2], "optB88-vdW": [-0.22, 0.42, 10.3, 10.9, 11.4], "RPBE": [-0.35, 0.26, 12.1, 12.4, 12.6], "bonds_at_the_saddle": "C–H 1.43 Å", "log10_prefactor": 14.7}, {"step": "CHCO* → CO* + CH*", "times": "6", "rev-vdW-DF2": [-1.31, 0.41, 9.4, 10.1, 10.6], "r²SCAN+rVV10": [-1.49, 0.37, 9.9, 10.5, 10.9], "optB88-vdW": [-1.3, 0.44, 9.2, 9.9, 10.4], "RPBE": [-1.37, 0.39, 9.6, 10.3, 10.8], "bonds_at_the_saddle": "C–C 1.66 Å", "log10_prefactor": 13.7}, {"step": "CO* → CO(g)", "times": "6", "rev-vdW-DF2": [2.18, 2.18, -6.5, -2.7, 0.0], "r²SCAN+rVV10": [2.43, 2.43, -9.2, -4.8, -1.8], "optB88-vdW": [2.13, 2.13, -6.0, -2.3, 0.4], "RPBE": [1.8, 1.8, -2.5, 0.7, 2.9], "log10_prefactor": 16.5}, {"step": "C* + H* → CH*", "times": "3", "rev-vdW-DF2": [-0.47, 0.63, 6.5, 7.6, 8.4], "r²SCAN+rVV10": [-0.37, 0.68, 6.0, 7.2, 8.1], "optB88-vdW": [-0.5, 0.66, 6.2, 7.3, 8.2], "RPBE": [-0.54, 0.62, 6.6, 7.7, 8.5], "bonds_at_the_saddle": "C–H 1.53 Å", "log10_prefactor": 13.2}, {"step": "2 H* → H2*", "times": "6", "rev-vdW-DF2": [0.96, 1.01, 4.0, 6.0, 7.3], "r²SCAN+rVV10": [1.18, 1.19, 2.2, 4.4, 6.0], "optB88-vdW": [0.88, 0.95, 4.7, 6.5, 7.8], "RPBE": [0.77, 0.93, 4.9, 6.7, 7.9], "bonds_at_the_saddle": "H–H 0.76 Å", "log10_prefactor": 14.9}, {"step": "H2* → H2(g)", "times": "6", "rev-vdW-DF2": [0.05, 0.05, 11.1, 11.0, 11.0], "r²SCAN+rVV10": [0.06, 0.06, 11.0, 10.9, 10.9], "optB88-vdW": [0.06, 0.06, 11.0, 10.9, 10.9], "RPBE": [-0.02, 0.0, 11.8, 11.6, 11.5], "log10_prefactor": 11.4}, {"step": "Ir* → Ir(s)", "reaction_energy_eV": {"rev-vdW-DF2": -1.83, "r²SCAN+rVV10": -1.93, "optB88-vdW": -1.73, "RPBE": -1.72}}]}, {"dose": "H2", "sum": "27/2 H2(g) + 9 CH* → 9 CH4(g)", "steps": [{"step": "H2(g) → H2*", "times": "27/2", "rev-vdW-DF2": [-0.05, 0.0, 5.8, 5.7, 5.7], "r²SCAN+rVV10": [-0.06, 0.0, 5.8, 5.7, 5.7], "optB88-vdW": [-0.06, 0.0, 5.8, 5.7, 5.7], "RPBE": [0.02, 0.02, 5.8, 5.7, 5.7]}, {"step": "H2* → 2 H*", "times": "27/2", "rev-vdW-DF2": [-0.96, 0.06, 10.7, 10.8, 10.9], "r²SCAN+rVV10": [-1.18, 0.0, 11.3, 11.3, 11.3], "optB88-vdW": [-0.88, 0.07, 10.6, 10.7, 10.8], "RPBE": [-0.77, 0.16, 9.6, 9.9, 10.1], "bonds_at_the_saddle": "H–H 0.76 Å", "log10_prefactor": 11.3}, {"step": "CH* + H* → CH2*", "times": "9", "rev-vdW-DF2": [0.74, 0.82, 3.5, 5.1, 6.3], "r²SCAN+rVV10": [0.85, 0.91, 2.5, 4.3, 5.6], "optB88-vdW": [0.67, 0.78, 3.9, 5.5, 6.5], "RPBE": [0.67, 0.77, 4.0, 5.5, 6.6], "bonds_at_the_saddle": "C–H 1.13 Å", "log10_prefactor": 12.3}, {"step": "CH2* + H* → CH3*", "times": "9", "rev-vdW-DF2": [0.09, 0.4, 8.4, 9.2, 9.7], "r²SCAN+rVV10": [0.17, 0.41, 8.4, 9.1, 9.7], "optB88-vdW": [0.0, 0.43, 8.1, 8.9, 9.5], "RPBE": [-0.06, 0.39, 8.6, 9.3, 9.8], "bonds_at_the_saddle": "C–H 1.51 Å", "log10_prefactor": 12.7}, {"step": "CH3* + H* → CH4*", "times": "9", "rev-vdW-DF2": [0.13, 0.71, 5.5, 6.8, 7.7], "r²SCAN+rVV10": [0.25, 0.75, 5.1, 6.5, 7.4], "optB88-vdW": [0.08, 0.77, 4.9, 6.3, 7.3], "RPBE": [-0.22, 0.69, 5.7, 7.0, 7.9], "bonds_at_the_saddle": "C–H 1.51 Å", "log10_prefactor": 13.0}, {"step": "CH4* → CH4(g)", "times": "9", "rev-vdW-DF2": [0.14, 0.14, 11.4, 11.5, 11.5], "r²SCAN+rVV10": [0.19, 0.19, 10.9, 11.0, 11.1], "optB88-vdW": [0.18, 0.18, 11.0, 11.1, 11.2], "RPBE": [-0.09, 0.0, 13.0, 13.1, 13.1], "log10_prefactor": 12.7}]}]}, "competing_reactions": {"fastest_steps_of_each_reactant_and_ligand": {"Ir(acac)3*": [{"step": "Ir(acac)3* → Ir(CH3C(O)CC(CH3)O)(acac)2* + H*", "values": "as above"}, {"step": "Ir(acac)3* → Ir(acac)3(g)", "rev-vdW-DF2": [2.22, 2.22, -1.2, 3.0, 5.9], "r²SCAN+rVV10": [3.06, 3.06, -10.1, -4.4, -0.3], "optB88-vdW": [2.22, 2.22, -1.2, 3.0, 5.9], "RPBE": [-1.53, 0.0, 13.0, 13.1, 13.1], "log10_prefactor": 22.5}, {"step": "Ir(acac)3* + H* → Ir(acac)2* + Hacac*", "note": "Its top isn't a converged saddle, but is held where a learned potential's was.", "rev-vdW-DF2": [-0.9, -0.5, 2.1, 3.9], "r²SCAN+rVV10": [-1.02, -0.5, 2.0, 3.8], "optB88-vdW": [-0.87, 1.56, -1.8, 1.0, 2.9], "RPBE": [-0.32, 2.11, -7.6, -3.8, -1.2], "log10_prefactor": 14.7}], "CH3CH2I*": [{"step": "CH3CH2I* → C2H5* + I*", "note": "In DFT further bonds parted beyond its top.", "rev-vdW-DF2": [-1.28, 0.21, 11.5, 11.7, 11.9], "r²SCAN+rVV10": [-1.45, 0.22, 11.3, 11.6, 11.8], "optB88-vdW": [-1.26, 0.23, 11.2, 11.5, 11.7], "RPBE": [-1.07, 0.28, 10.7, 11.1, 11.3], "bonds_at_the_saddle": "C–I 2.57 Å", "log10_prefactor": 13.5}, {"step": "CH3CH2I* → CH2CH2I* + H*", "note": "In DFT further bonds parted beyond its top.", "rev-vdW-DF2": [-0.15, 0.22, 11.4, 11.6, 11.8], "r²SCAN+rVV10": [-0.26, 0.23, 11.3, 11.6, 11.8], "optB88-vdW": [-0.14, 0.24, 11.2, 11.5, 11.7], "RPBE": [0.1, 0.29, 10.6, 11.0, 11.3], "bonds_at_the_saddle": "C–H 1.19 Å", "log10_prefactor": 13.5}, {"step": "CH3CH2I* → CH3CH2I(g)", "rev-vdW-DF2": [1.17, 1.17, 4.3, 6.4, 7.8], "r²SCAN+rVV10": [1.42, 1.42, 1.7, 4.2, 5.9], "optB88-vdW": [1.13, 1.13, 4.8, 6.7, 8.1], "RPBE": [0.15, 0.15, 13.0, 13.1, 13.1], "log10_prefactor": 16.7}], "H2*": [{"step": "H2* → H2(g)", "values": "as above"}, {"step": "H2* → 2 H*", "values": "as above"}], "acac*": [{"step": "acac* → CH3C(O)CC(CH3)O* + H*", "rev-vdW-DF2": [-0.39, 0.5, 9.4, 10.2, 10.7], "r²SCAN+rVV10": [-0.48, 0.52, 9.2, 10.0, 10.5], "optB88-vdW": [-0.36, 0.51, 9.2, 10.0, 10.6], "RPBE": [-0.46, 0.32, 11.2, 11.7, 12.0], "bonds_at_the_saddle": "C–H 1.48 Å", "log10_prefactor": 14.5}, {"step": "acac* → CH3C(CH)O* + CH3CO*", "rev-vdW-DF2": [-0.71, 0.39, 9.1, 9.8, 10.3], "r²SCAN+rVV10": [-0.8, 0.41, 9.0, 9.7, 10.2], "optB88-vdW": [-0.7, 0.37, 9.3, 10.0, 10.4], "RPBE": [-0.94, 0.36, 9.5, 10.1, 10.6], "bonds_at_the_saddle": "C–C 2.10 Å", "log10_prefactor": 13.2}]}, "the_precursor_alone": {"about": "One dose and purge of the precursor on the clean face at 400 °C, in rev-vdW-DF2's simulation.", "gases_given_off_less_taken_up_per_nm2": {"H2(g)": 4.9, "CO(g)": 2.9, "Ir(acac)3(g)": -0.48}, "left_on_each_nm2": {"C*": 4.0, "CH*": 0.16}, "one_of_its_routes": "Ir(acac)3(g) → Ir(s) + 6 CO(g) + 21/2 H2(g) + 9 C*", "steps": [{"step": "Ir(acac)3(g) → Ir(acac)3*", "values": "as above"}, {"step": "Ir(acac)3* → Ir(CH3C(O)CC(CH3)O)(acac)2* + H*", "values": "as above"}, {"step": "Ir(CH3C(O)CC(CH3)O)(acac)2* → Ir(acac)2* + CH3C(O)CC(CH3)O*", "values": "as above"}, {"step": "Ir(acac)2* → Ir(CH3C(O)CC(CH3)O)(acac)* + H*", "values": "as above"}, {"step": "Ir(CH3C(O)CC(CH3)O)(acac)* → Ir(acac)* + CH3C(O)CC(CH3)O*", "values": "as above"}, {"step": "Ir(acac)* → Ir(CH3C(O)CC(CH3)O)* + H*", "values": "as above"}, {"step": "Ir(CH3C(O)CC(CH3)O)* → Ir* + CH3C(O)CC(CH3)O*", "values": "as above"}, {"step": "CH3C(O)CC(CH3)O* → CH3C(C)O* + CH3CO*", "times": "3", "values": "as above"}, {"step": "CH3C(C)O* → CH3CO* + C*", "times": "3", "values": "as above"}, {"step": "CH3CO* → CH2CO* + H*", "times": "6", "values": "as above"}, {"step": "CH2CO* → CHCO* + H*", "times": "6", "values": "as above"}, {"step": "CHCO* → CO* + CH*", "times": "6", "values": "as above"}, {"step": "CO* → CO(g)", "times": "6", "values": "as above"}, {"step": "CH* → C* + H*", "times": "6", "rev-vdW-DF2": [0.47, 1.1, 2.6, 4.5, 5.8], "r²SCAN+rVV10": [0.37, 1.05, 3.2, 4.9, 6.2], "optB88-vdW": [0.5, 1.17, 1.9, 3.9, 5.3], "RPBE": [0.54, 1.17, 1.9, 3.9, 5.3], "bonds_at_the_saddle": "C–H 1.53 Å", "log10_prefactor": 14.2}, {"step": "2 H* → H2*", "times": "21/2", "values": "as above"}, {"step": "H2* → H2(g)", "times": "21/2", "values": "as above"}, {"step": "Ir* → Ir(s)", "values": "as above"}]}, "by_thermodynamics": {"about": "Each reactant's most favourable overall reaction by itself or with the film, whatever its rate, among the calculated solids and this network's gases, by rev-vdW-DF2's free energy at 300 °C.", "Ir(acac)3": {"reaction": "Ir(acac)3(g) → Ir(s) + 27/4 C(s) + 3 CO2(g) + 21/4 CH4(g)", "electronic energy, and free energy at 200, 300 and 400 °C with each gas at 1 bar, in eV": {"rev-vdW-DF2": [-4.68, -9.81, -10.78, -11.72], "r²SCAN+rVV10": [-4.52, -9.65, -10.61, -11.55], "optB88-vdW": [-4.56, -9.69, -10.65, -11.59], "RPBE": [-5.51, -10.64, -11.61, -12.55]}, "agreement": "The functionals agree on the sign at 300 °C, where they differ by up to 1.00 eV, or 9% of its mean size."}, "CH3CH2I": {"reaction": "CH3CH2I(g) → C(s) + CH4(g) + HI(g)", "electronic energy, and free energy at 200, 300 and 400 °C with each gas at 1 bar, in eV": {"rev-vdW-DF2": [-0.24, -0.93, -1.03, -1.14], "r²SCAN+rVV10": [-0.23, -0.91, -1.02, -1.12], "optB88-vdW": [-0.24, -0.92, -1.03, -1.14], "RPBE": [-0.18, -0.86, -0.97, -1.08]}, "agreement": "The functionals agree on the sign at 300 °C, where they differ by up to 0.06 eV, or 6% of its mean size."}, "H2": "none"}, "decomposition_in_the_gas": {"method": "Single points in Gaussian bases in our DFT code, on PBE0-D3(BJ) structures, for the single steps that a search with the learned potential OrbMol-v2 found likeliest. Saddles have transition-state theory's rates, and bonds that break without one a ceiling, from rejoining at every collision. The rates are for 10 Pa of the vapour in 100 Pa of N2, and are forward ones alone, so less is lost where the products rejoin. Surfaces, chains and routes of several steps aren't counted, and can be far faster. Against 5 measured rates of silanes' and aluminium alkyls' eliminations at high pressure, the rates were off by a mean factor of 18.1 in ωB97M-V, 19.8 in PBE0-D3(BJ) and 86.0 in r²SCAN-D4. As free-energy barriers, in ωB97M-V, 8 differences between them of over 0.2 eV (0.68 on average) were 29% off, and 100% had the right sign. So ωB97M-V missed our pass mark (tenfold, with differences under 50% off and 85% right in sign). No transition metal's rate was checked, nor the slowing at low pressure. These rates aren't in the simulation.", "Ir(acac)3": {"fastest_at_400_°C": "Ir(acac)3 → Ir(acac)2 + acac", "log10 of a ceiling on the calculated channels' forward rate per second at 200, 300 and 400 °C": {"ωB97M-V": [-12.3, -6.2, -2.0], "PBE0-D3(BJ)": [-11.5, -5.6, -1.4], "r²SCAN-D4": [-12.6, -6.5, -2.2], "ωB97M(2)": [-14.3, -7.9, -3.4]}}, "CH3CH2I": {"fastest_at_400_°C": "CH3CH2I → C2H5 + I", "log10 of a ceiling on the calculated channels' forward rate per second at 200, 300 and 400 °C": {"ωB97M-V": [-9.1, -5.1, -2.4], "PBE0-D3(BJ)": [-9.4, -5.3, -2.5], "r²SCAN-D4": [-8.0, -4.2, -1.5], "ωB97M(2)": [-10.2, -6.0, -3.1], "CCSD(T)": [-10.0, -5.8, -3.0]}}, "H2": {"fastest_at_400_°C": "H2 → 2 H", "log10 of a ceiling on the calculated channels' forward rate per second at 200, 300 and 400 °C": {"ωB97M-V": [-39.8, -31.6, -25.8], "PBE0-D3(BJ)": [-38.0, -30.1, -24.5], "r²SCAN-D4": [-39.4, -31.3, -25.6], "ωB97M(2)": [-39.8, -31.6, -25.8], "CCSD(T)": [-40.2, -31.9, -26.1]}}}}, "simulated_growth": {"about": "Simulated every 25 °C. Growth is the metal's atoms a nm² in the last cycle, and counts from 0.15. It's unlimited, as in chemical vapour deposition, if it's over 30 or if a dose of the precursor by itself still deposits over a quarter as much after 200 to 1,900 s of it, on the shared steps, which lack any traps or routes that this cycle's add. That deposit may then still be changing, by tenfold or more. What one reactant deposits otherwise is named at about that share, and etching is a net loss of the metal. Such rates assume an endless supply of gas. Self-limited growth needn't be saturated, since the cycle may clear the residues that stop a reactant by itself. A window is where growth is self-limited, the metal's share of the deposit is within 9 at.% of the film's, the precursor doesn't go on depositing with its residues, and no foreign solid is named. One is named only if it's favoured at the end of every dose (in unlimited growth, of the precursor's), among the elements and the incomplete set of compounds, nearly all binary, that were calculated. The face also has to hold over one atom a nm² of each of its foreign elements, even if only in whole ligands, so a solid may be favoured within a window too. Of several, the one that gains most for each of its atoms is named, though another may be more stable. All four functionals put every checked deposition from a halide, a carbonyl or RuO4 too far uphill, by about half of its enthalpy's mean size, so a lack of growth, or etching, may be false even where they agree.", "doubt": "The precursor's carbon has no sink in the model's main runs, so any that stays shuts the face, and limits the growth by assumption. A lack of deposition by the precursor alone, or a window's upper end, is therefore no sign that it's stable. In the other limit, if its carbon can also become graphite with no barrier, which may be too easy, the precursor alone first goes on depositing at 225 °C in rev-vdW-DF2. Only bare C atoms and chains become graphite, so any other fragments can jam the face, and delay that by over 100 K. Whether rev-vdW-DF2 has a window rests on which adsorbates are assumed to crowd each other.", "rev-vdW-DF2": {"outcomes": {"50 to 75 °C": "no growth of Ir", "100 to 175 °C": "no growth of Ir, with solid C favoured", "200 to 650 °C": "self-limited growth, with solid C favoured"}, "°C": [100, 150, 200, 250, 300, 350, 400], "Ir in a cycle": [0, 0, 0.28, 0.37, 0.42, 0.3, 0.27], "Ir from the precursor alone, with no sink for its carbon": [0, 0, 0, 0, 0, 0, 0], "Ir from the precursor alone, if its residues can form solids, and its carbon graphite, with no barrier": [0, 0, 0.04, 0.46, 3.3, 21, 100], "C left in broken ligands by its first dose": [14, 13, 11, 7.3, 5.6, 4.8, 4.3], "at_175_°C_where_the_cycles_give_no_growth": {"left_on_each_nm2": {"I*": 6.2, "CH*": 5.3, "C*": 0.13}, "most_limiting_step": "CH3* + H* → CH4*, in the dose and purge of H2. Its barrier on the bare face is 0.71 eV. Made ten times faster both ways, it raises the growth a few cycles later from 0.14 to 0.51, the most of 26 tried that pile up no residue. Over the last 20 of 200 more cycles the mean growth is 0.51 with that haste, and 0.14 without."}}, "r²SCAN+rVV10": {"outcomes": {"50 °C": "no growth of Ir, with solid C favoured", "75 to 175 °C": "no growth of Ir", "200 to 650 °C": "self-limited growth"}, "°C": [100, 150, 200, 250, 300, 350, 400], "Ir in a cycle": [0, 0.0081, 0.65, 0.7, 0.68, 0.74, 0.68], "Ir from the precursor alone, with no sink for its carbon": [0, 0, 0, 0, 0, 0, 0], "Ir from the precursor alone, if its residues can form solids, and its carbon graphite, with no barrier": [0, 0, 0.011, 0.15, 1.3, 10, 66], "C left in broken ligands by its first dose": [14, 14, 11, 8.3, 7.1, 7.4, 6.6], "at_175_°C_where_the_cycles_give_no_growth": {"left_on_each_nm2": {"I*": 6.8, "CO*": 6.8, "H*": 0.14, "CH*": 0.067}, "most_limiting_step": "CO* → CO(g), in the dose and purge of CH3CH2I. Its barrier on the bare face is 2.43 eV. Made ten times faster both ways, it raises the growth a few cycles later from 0.13 to 0.57, the most of 24 tried that pile up no residue. Over the last 20 of 200 more cycles the mean growth is 0.57 with that haste, and 0.13 without."}}, "optB88-vdW": {"outcomes": {"50 °C": "no growth of Ir, with solid C favoured", "75 °C": "no growth of Ir", "100 to 200 °C": "no growth of Ir, with solid C favoured", "225 to 550 °C": "self-limited growth, with solid C favoured", "575 to 650 °C": "self-limited growth"}, "°C": [100, 150, 200, 250, 300, 350, 400], "Ir in a cycle": [0, 0, 0.12, 0.43, 0.52, 0.47, 0.32], "Ir from the precursor alone, with no sink for its carbon": [0, 0, 0, 0, 0, 0, 0], "Ir from the precursor alone, if its residues can form solids, and its carbon graphite, with no barrier": [0, 0, 0.055, 0.58, 4.2, 26, 120], "C left in broken ligands by its first dose": [14, 13, 12, 9.1, 7.1, 5.4, 4.2], "at_200_°C_where_the_cycles_give_no_growth": {"left_on_each_nm2": {"I*": 5.6, "CH*": 5.3, "CO*": 0.45, "C*": 0.22}, "most_limiting_step": "CH3* + H* → CH4*, in the dose and purge of H2. Its barrier on the bare face is 0.77 eV. Made ten times faster both ways, it raises the growth a few cycles later from 0.12 to 0.53, the most of 33 tried that pile up no residue. Over the last 20 of 200 more cycles the mean growth is 0.53 with that haste, and 0.12 without."}}, "RPBE": {"outcomes": {"50 to 125 °C": "no growth of Ir", "150 to 525 °C": "no growth of Ir, with solid C favoured", "550 to 650 °C": "no growth of Ir"}, "°C": [100, 150, 200, 250, 300, 350, 400], "Ir in a cycle": [0, 0, 0, 0, 0, 0, 0], "Ir from the precursor alone, with no sink for its carbon": [0, 0, 0, 0, 0, 0, 0], "Ir from the precursor alone, if its residues can form solids, and its carbon graphite, with no barrier": [0, 0, 0, 0, 0, 0, 0], "C left in broken ligands by its first dose": [0, 0, 0, 0, 0, 0, 0], "at_400_°C_where_the_cycles_give_no_growth": {"left_on_each_nm2": {"C*": 2.6}}}, "rev-vdW-DF2, if every adsorbate crowds every other": {"50 to 100 °C": "no growth of Ir, with solid C favoured", "125 to 375 °C": "no growth of Ir", "400 to 600 °C": "self-limited growth", "625 to 650 °C": "self-limited growth, with solid C favoured"}, "rev-vdW-DF2, if a metal atom can join or leave the film with one halogen, as at a kink": {"50 to 75 °C": "no growth of Ir", "100 to 175 °C": "no growth of Ir, with solid C favoured", "200 to 650 °C": "self-limited growth, with solid C favoured"}}, "one_simulated_cycle": {"about": "Cycle 3 of rev-vdW-DF2's simulation at 300 °C, on each nm². Only the largest amounts are given.", "doses": [{"dose": "Ir(acac)3", "gases_given_off_less_taken_up": {"CO(g)": 2.5, "H2(g)": 2.3, "Ir(acac)3(g)": -0.42}, "left_after_its_purge": {"CH*": 4.4, "I*": 3.9, "C*": 1.8, "CHC*": 0.057}}, {"dose": "CH3CH2I", "gases_given_off_less_taken_up": {"CH3CH2I(g)": -420, "C2H4(g)": 410, "H2(g)": 200, "I2(g)": 190, "HI(g)": 28, "C2H2(g)": 2.3, "I(g)": 0.047}, "left_after_its_purge": {"CH*": 6.9, "I*": 6.8, "CHC*": 0.54, "CH2C*": 0.45, "C*": 0.22, "C2*": 0.077}}, {"dose": "H2", "gases_given_off_less_taken_up": {"H2(g)": -8.6, "CH4(g)": 4.5, "HI(g)": 2.9, "C2H4(g)": 1.1}, "left_after_its_purge": {"I*": 3.9, "C*": 2.3, "CH*": 0.3}}]}, "simulated_window_up_to_400_°C": {"rev-vdW-DF2": "none", "r²SCAN+rVV10": "200 to 400 °C", "optB88-vdW": "none", "RPBE": "none", "agreement": "The functionals disagree on whether there is one.", "rev-vdW-DF2, if every adsorbate crowds every other": "400 °C", "rev-vdW-DF2, if a metal atom can join or leave the film with one halogen, as at a kink": "none", "what the precursor's own deposition leaves of each window if its carbon can also become graphite with no barrier": {"r²SCAN+rVV10": "200 to 250 °C"}, "self-limited growth, without the window's other conditions": {"rev-vdW-DF2": "200 to 400 °C", "r²SCAN+rVV10": "200 to 400 °C", "optB88-vdW": "225 to 400 °C", "RPBE": "none"}}}